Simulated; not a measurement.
{"formula": "NaSn2(PO4)3", "space_group": "R-3c", "property": "Mössbauer parameters", "of": {"nucleus": "119Sn"}, "method": {"name": "r²SCAN", "program": "dft", "known_error": "In our tests its isomer shifts missed 27 measured ones by 0.12 mm/s on average, and its splittings were typically a quarter off, and too large for tin(II)."}, "notes": ["The parameters are for atoms at rest. Velocities are for the γ ray of 23.87 keV. The splitting has the sign of eQVzz, for the excited level's tabulated quadrupole moment Q of −132 mb (Stone, IAEA, INDC(NDS)-0833, 2021).", "The isomer shift is against CaSnO₃ or SnO₂, from the density at the nucleus by a straight line that is fitted to the measured shifts of 27 sites. How well it ranks similar crystals hasn't been tested.", "Spin–orbit coupling is left out, which can move the gradients at and beside Sn. In our tests it moved some heavy elements' by next to nothing, and Bi's in Bi₂Se₃ by over half.", "The remaining notes are on the crystal's structure and ground state.", "The gap in r²SCAN is typically 20 to 30% too narrow, by our tests."], "values": {"sites": {"Sn": {"isomer_shift_mm_per_s": -0.36, "quadrupole_splitting_mm_per_s": 0.02, "Vzz_1e21_V_per_m2": -0.3, "asymmetry": 0, "Vzz_axis": "along c"}}}, "structure": {"cell": {"a": 8.673, "c": 22.231}, "sites": [["Na", "6b", 0, 0, 0], ["Sn", "12c", 0, 0, 0.1452], ["P", "18e", 0.2926, 0, 0.25], ["O", "36f", 0.0182, 0.2053, 0.1929], ["O", "36f", 0.0222, 0.1887, 0.9146]], "relaxed_in": "r²SCAN", "starting_structure": "a calculated one from the Materials Project"}, "ground_state": {"method": "r²SCAN", "program": "dft", "energy_above_hull_meV_per_atom": 0, "magnetic_order": "none"}, "notes_on_the_results": {"notes": ["By Löwdin's projections, Sn's valence shell holds 0.73 s and 1.38 p electrons, of which the p orbital along the axis of Vzz holds 0.47 electrons, and the two across it 0.46 each on average. These counts move charge from anions to cations, so they compare only between sites with like neighbours, and to about 0.03 electron. In our tests an imbalance of under 0.2 electron followed the gradient poorly. In a few test crystals an s electron was worth about +3.6 mm/s of shift, and a p electron −0.4."]}, "run_times": {"this_property": ["r²SCAN single point with electric field gradients (36 atoms, 108 k-points): 12 s on 16 vCPUs (AMD EPYC).", "r²SCAN single point (36 atoms, 108 k-points): 13 s on 16 vCPUs (AMD EPYC).", "Together these used 6.7 vCPU-minutes."]}}